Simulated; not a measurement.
{"step": "CH3CHC* → CH2CHC* + H*", "face": "Rh(100)", "about": "Part of a network of reactions for the thermal atomic layer deposition of Rh on itself. The slab was cut from the crystal at rev-vdW-DF2's lattice (a = 3.811 Å), and is 7.6 Å thick, with its lowest 60% of atoms held. In rev-vdW-DF2 its surface energy is 14% above that of the lowest face that was tried, (111). In rev-vdW-DF2's tests of this slab with Cl, CO and an adatom, a finer k-mesh than the energies' moved an energy of adsorption by up to 0.01 eV (0.6%), a wider cell (where the site was the same) by 0.007 eV (0.4%), and more held layers by 0.02 eV (1.1%), where the percentages are of those energies' mean size.", "method": "Plane-wave PAW DFT in our DFT code. rev-vdW-DF2 made the structures and vibrations, from starts that learned potentials proposed, and r²SCAN+rVV10, optB88-vdW and RPBE are single points on those structures. optB88-vdW is close kin to rev-vdW-DF2, so their agreement shows little, and RPBE has no dispersion, so it binds large fragments too weakly. A star marks what is adsorbed. Each fragment is alone in its cell on a clean face, where a film that grows is crowded and rough. Energies are electronic, with no zero-point energy unless they say so. The slab is Rh80, with its lowest 48 atoms held, in a cell of 1.16 nm² by 25 Å, with a dipole correction. Its k-mesh is 2×2 shifted for structures and 3×3 for energies, which are extrapolated from a Gaussian smearing of 0.2 eV. Each energy had a search for lower electronic states. rev-vdW-DF2's also tested for a magnet, and the other methods have spin only where it found one. Wavenumbers are with the slab held still, so by the reduced mass the stretch of a bond to one of its atoms is too low, by up to about half where that atom is much the lighter. Reactants and products are each at their lowest found, and apart, from runs that aren't among those timed here. Atoms count as bonded within 1.22 times the sum of their covalent radii plus 0.1 Å, and hollows of different stacking aren't told apart.", "search": "The learned potential PET-MAD began 18 scans and 40 guesses with the bonds half made, and refined the lowest, which it also tried at 24 other places. Another learned potential climbed from 32 copies of the lowest tops. DFT tried 2 of the lowest paths, and a lower one may exist. Moves between sites and conformers are taken to be faster than the step. One calculator jumped between all these structures, which is the likely cause of any warning on its trajectory's energy.", "known_errors": ["Against 15 barriers of small molecules on Ru, Rh, Ir and NiAl, derived from measurements (three are those of functionals that match molecular beams, one of them RPBE), the mean absolute error was 0.41 eV (46% of the mean size) in rev-vdW-DF2, 0.50 (55%) in r²SCAN+rVV10, 0.35 (39%) in optB88-vdW and 0.16 (18%) in RPBE. On average rev-vdW-DF2 put the 7 from the gas 0.56 eV (77%) too low, the 5 splittings on the surface 0.29 eV (31%) too low and the 3 recombinations 0.28 eV (22%) too high. In rev-vdW-DF2, 29 differences between them of over 0.2 eV (0.87 on average) were 58% off, and 86% had the right sign. So rev-vdW-DF2 missed our pass mark (0.2 eV and 25%, with differences under 50% off and 85% right in sign). RPBE met it. Trends between faces are barely tested. No measured case had a halogen, a precursor or a large ligand, or was on Mo or a silicide.", "A random 162 steps were searched again on PET-MAD alone, about three times as hard and from another seed. In rev-vdW-DF2 its top was over 0.1 eV lower (about 14% of a typical barrier) in 24, and that much higher in 11. Only 10 of the lower ones were converged saddles that lead to the products, and those were at most 0.5 eV lower.", "As a test of the program alone, VASP made r²SCAN+rVV10 single points on the same structures for 1099 steps of smaller fragments without spin. Its barriers differed from our DFT code's by a mean 0.004 eV (0.6% of their mean size), and by at most 0.03."], "outcome": "The top is a saddle that was converged on DFT's forces, with a negative curvature along its mode. DFT relaxations from its two sides gave the structures before and after it. Those could stop at 0.05 eV/Å, so either may be a shelf and no true minimum.", "top_above_the_reactants_eV": {"rev-vdW-DF2": 0.53, "r²SCAN+rVV10": 0.47, "optB88-vdW": 0.61, "RPBE": 0.71, "range": "0.24 eV, 41% of their mean size (0.14 eV without RPBE)"}, "reaction_energy_eV": {"rev-vdW-DF2": -0.05, "r²SCAN+rVV10": -0.16, "optB88-vdW": 0.0, "RPBE": 0.14, "range": "0.30 eV, of values near zero (0.16 eV without RPBE)", "signs": "differ, but only by RPBE's"}, "rates": {"about": "By transition-state theory, at kT/h over the highest in free energy of the top and the two sides, with no tunnelling, diffusion or count of equivalent paths. Where two fragments meet, a constant is per site, and is to be multiplied by both coverages. The adsorbate's atoms vibrate harmonically on a rigid slab, with imaginary modes and those under 50 cm⁻¹ raised to that, which understates the entropy of what is loosely bound.", "°C": [200, 300, 400], "forward": {"rev-vdW-DF2_zero_point_change_to_the_top_eV": -0.14, "rev-vdW-DF2_prefactor_over_the_top_at_300_°C_per_s": "2.3e+12", "log10_rate_constant_per_s": {"rev-vdW-DF2": [8.1, 8.9, 9.5], "r²SCAN+rVV10": [8.7, 9.4, 9.9], "optB88-vdW": [7.3, 8.2, 8.8], "RPBE": [6.2, 7.3, 8.1], "range": [2.5, 2.1, 1.8], "range_without_RPBE": [1.4, 1.2, 1.1]}}, "backward": {"rev-vdW-DF2_zero_point_change_to_the_top_eV": -0.01, "rev-vdW-DF2_prefactor_over_the_top_at_300_°C_per_s": "4.7e+12", "log10_rate_constant_per_s": {"rev-vdW-DF2": [6.5, 7.6, 8.4], "r²SCAN+rVV10": [5.9, 7.1, 8.0], "optB88-vdW": [6.2, 7.3, 8.2], "RPBE": [6.7, 7.7, 8.5], "range": [0.8, 0.6, 0.5], "range_without_RPBE": [0.6, 0.5, 0.4]}}}, "in_rev-vdW-DF2": {"apart": {"CH3CHC*": "C to 4 Rh; C to 1 Rh", "CH2CHC*": "C to 4 Rh; C to 1 Rh (×2)", "H*": "H to 2 Rh"}, "along_the_path": {"before": {"eV_against_the_top_on_the_structures_mesh": -0.51, "parting_C4–H6_Å": 1.1, "bonded": "C to 4 Rh; C to 1 Rh"}, "top": {"eV_against_the_top_on_the_structures_mesh": 0.0, "parting_C4–H6_Å": 1.42, "bonded": "C to 4 Rh; C to 1 Rh (×2); H to 1 Rh"}, "after": {"eV_against_the_top_on_the_structures_mesh": -0.48, "parting_C4–H6_Å": 2.76, "bonded": "C to 4 Rh; C to 1 Rh (×2); H to 2 Rh"}}, "at_the_top": {"bonds_to_the_slab_Å": {"C1–Rh(s)": [2.01, 2.03, 2.24, 2.28], "C2–Rh(s)": [2.17], "C4–Rh(s)": [2.26], "H6–Rh(s)": [1.76]}, "own_bonds_Å": {"C1–C2": 1.43, "C2–H3": 1.1, "C2–C4": 1.47, "C4–H5": 1.09, "C4–H7": 1.09}, "bader_charge_e": -0.33, "bader_charges_e": {"C1": -0.39, "C2": -0.07, "H3": 0.07, "C4": -0.07, "H5": 0.06, "H6": -0.01, "H7": 0.07}, "work_function_eV": {"clean": 5.37, "with_it": 4.78}, "d_band_centre_of_the_bonded_atoms_when_clean_eV": -1.69, "largest_move_of_a_slab_atom_Å": 0.27, "wavenumbers_cm-1": "678i 115 207 217 351 376 405 458 564 832 914 999 1089 1130 1167 1317 1400 1472 2994 3003 3080", "structure_Å": "C1 0.00 0.00 1.02; C2 -0.94 0.35 2.04; H3 -1.53 -0.41 2.56; C4 -1.11 1.75 2.42; H5 -1.89 1.94 3.17; H6 -1.57 2.67 1.44; H7 -0.19 2.32 2.59; Rh(s) 1.18 1.34 0.06; Rh(s) 1.17 -1.34 0.09; Rh(s) -1.60 1.37 0.25; Rh(s) -1.52 -1.37 0.02"}}, "run_times": ["a search for a fragment's poses with the learned potential PET-MAD (87 atoms): 496 s on 16 vCPUs (AMD EPYC).", "a search for a step's saddles with the learned potential PET-MAD (87 atoms): 1,695 s on 16 vCPUs (Intel Xeon).", "rev-vdW-DF2 search for a saddle and its ends in our DFT code, with the learned potential PET-MAD choosing the steps (87 atoms): 883 s on 16 vCPUs (AMD EPYC).", "rev-vdW-DF2 relaxation of a slab in our DFT code (80 atoms): 67 s on 16 vCPUs (Intel Xeon).", "rev-vdW-DF2 single point on a slab in our DFT code, with a search for lower electronic states, 3 runs (80 to 87 atoms): 36 to 1,552 s each on 16 vCPUs (AMD EPYC, Intel Xeon).", "r²SCAN+rVV10 single point on a slab in our DFT code, with a search for lower electronic states, 2 runs (80 to 87 atoms): 157 to 220 s each on 16 vCPUs (AMD EPYC).", "optB88-vdW single point on a slab in our DFT code, with a search for lower electronic states, 2 runs (80 to 87 atoms): 60 to 129 s each on 16 vCPUs (AMD EPYC, Intel Xeon).", "RPBE single point on a slab in our DFT code, with a search for lower electronic states, 2 runs (80 to 87 atoms): 69 to 153 s each on 16 vCPUs (Intel Xeon).", "searches for saddles and their ends with a learned potential, and not DFT (87 atoms): 25 s on one shared H100.", "rev-vdW-DF2 force constants of an adsorbate by finite differences in our DFT code, 2 runs (87 atoms): 396 to 420 s each on 16 vCPUs (AMD EPYC)."]}